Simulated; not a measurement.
{"fragment": "TiCp", "formula": "TiC5H5", "abbreviations": {"Cp": "cyclopentadienyl, C5H5"}, "face": "Ti₅Si₃(0001)", "about": "Part of a network of reactions for the thermal atomic layer deposition of Ti5Si3 on itself. The slab was cut from the crystal at rev-vdW-DF2's lattice (a = 7.444, c = 5.105 Å), and is 7.7 Å thick, with its lowest 53% of atoms held and Si and Ti outermost. In rev-vdW-DF2 it had the lowest surface energy of 13 endings of 3 low-index faces that aren't polar, each in its smallest cell, at chemical potentials midway between those of the film's equilibria with its two neighbouring solids. It's a magnet in rev-vdW-DF2, with up to 0.3 μB on an atom, and the learned potentials that proposed its structures take no spin. In rev-vdW-DF2's tests of this slab with Cl, CO and an adatom, a finer k-mesh than the energies' moved an energy of adsorption by up to 0.005 eV (0.2%), and more held layers by 0.08 eV (3.8%), where the percentages are of those energies' mean size. The moments lie in the slab's held underside, and the calculated crystal has none. They vary by a few μB a cell with the method and the k-mesh, at little cost in energy. r²SCAN+rVV10 would make the clean slab a stronger magnet, and 10 meV an atom lower than without spin, but that state isn't used.", "method": "Plane-wave PAW DFT. rev-vdW-DF2 made the structures and vibrations, from starts that learned potentials proposed, and r²SCAN+rVV10, optB88-vdW and RPBE are single points on those structures. optB88-vdW is close kin to rev-vdW-DF2, so their agreement shows little, and RPBE has no dispersion, so it binds large fragments too weakly. A star marks what is adsorbed. Each fragment is alone in its cell on a clean face, where a film that grows is crowded and rough. Energies are electronic, with no zero-point energy unless they say so. The slab is Ti54Si36, with its lowest 48 atoms held, in a cell of 1.44 nm² by 25 Å, with a dipole correction. Its k-mesh is 2×2 shifted for structures and 3×3 shifted for energies, which are extrapolated from a Gaussian smearing of 0.2 eV. Each energy had a search for lower electronic states. rev-vdW-DF2's also tested for a magnet, and the other methods have spin only where it found one. Free molecules and solids were relaxed in rev-vdW-DF2 too, in cells and meshes of their own, and each method has one cutoff for them and the slab. Atoms count as bonded within 1.22 times the sum of their covalent radii plus 0.1 Å, and hollows of different stacking aren't told apart. Wavenumbers are with the slab held still, so by the reduced mass the stretch of a bond to one of its atoms is too low, by up to about half where that atom is much the lighter.", "search": "The learned potential PET-MAD relaxed 112 starts, which were made by docking it at random sites. It then tried 96 changes to the lowest. Another learned potential relaxed 144 more starts. DFT relaxed 5 of the proposed structures.", "known_errors": ["Against 9 binding energies of H, O and small molecules on Ru, Rh and Ir, derived from measurements, the mean absolute error was 0.33 eV (29% of the mean size) in rev-vdW-DF2, 0.49 (43%) in r²SCAN+rVV10, 0.33 (29%) in optB88-vdW and 0.29 (25%) in RPBE. In rev-vdW-DF2, all of them were too strong. RPBE's error is mostly that of NH₃ and two alkanes, which it binds too weakly or not at all. In rev-vdW-DF2, 7 differences between them of over 0.2 eV (0.61 on average) were 25% off, and 100% had the right sign. So rev-vdW-DF2 missed our pass mark (0.2 eV and 25%, with differences under 50% off and 85% right in sign). Trends between faces are barely tested. No measured case had a halogen, a precursor or a large ligand, or was on Mo or a compound.", "In all 26 whole reactions that were checked against tabulated enthalpies (of metal halides, carbonyls and RuO₄), all four methods put the way from the gaseous precursor to the film too far uphill, by a mean 1.6 to 1.9 eV a molecule (47% to 57% of the mean size). Their spread doesn't show this error, and how it's shared among the steps is unknown.", "A random 75 early fragments were searched again, about three times as hard and from another seed. In rev-vdW-DF2 that found a state over 0.1 eV lower (3% of a mean formation energy) in 6 of them, by at most 0.8 eV. The larger ones among them had had about 50 to 65 starts on PET-MAD, where later ones have 112."], "first_starts_that_became_something_else_on_PET-MAD": {"TiH(cyclo[CCHCHCHCH])*": 24}, "formation_energy_eV": {"reaction": "Ti(solid) + 5 CH4(g) → Ti(Cp)* + 7.5 H2(g)", "rev-vdW-DF2": 3.22, "r²SCAN+rVV10": 3.8, "optB88-vdW": 3.19, "RPBE": 4.41, "range": "1.22 eV, 33% of their mean size (0.61 eV without RPBE)", "signs": "agree"}, "in_rev-vdW-DF2": {"bonded": "Ti to 3 Si and 4 Ti", "bonds_to_the_slab_Å": {"Ti1–Si(s)": [2.63, 2.63, 2.63], "Ti1–Ti(s)": [2.65, 3.22, 3.22, 3.22]}, "own_bonds_Å": {"Ti1–C2": 2.36, "Ti1–C4": 2.36, "C2–C4": 1.43, "Ti1–C6": 2.37, "C4–C6": 1.42, "Ti1–C8": 2.36, "C6–C8": 1.42, "Ti1–C10": 2.37, "C2–C10": 1.42, "C8–C10": 1.42}, "bader_charge_e": 0.72, "bader_charges_e": {"Ti1": 1.23, "C2": -0.16, "C4": -0.16, "C6": -0.14, "C8": -0.16, "C10": -0.14}, "work_function_eV": {"clean": 4.54, "with_it": 4.3}, "d_band_centre_of_the_bonded_atoms_when_clean_eV": 1.02, "moment_of_the_cell_μB": {"clean": 2.07, "with_it": 4.85}, "largest_move_of_a_slab_atom_Å": 0.16, "wavenumbers_cm-1": "38 50 56 134 144 147 311 321 382 595 596 773 774 778 824 825 868 869 999 1003 1049 1050 1113 1245 1347 1349 1415 1419 3125 3128 3140 3148 3154", "poses_and_their_eV_above_it_on_the_structures_mesh": [["Ti to 3 Si and 4 Ti", 0.0], ["Ti to 3 Si and 3 Ti; C to 1 Ti (×2); C to 3 Ti", 0.16]], "structure_Å": "Ti1 0.00 0.00 1.36; C2 1.21 0.12 3.38; H3 2.29 0.22 3.39; C4 0.48 -1.10 3.39; H5 0.90 -2.10 3.40; C6 -0.91 -0.78 3.40; H7 -1.73 -1.50 3.41; C8 -1.04 0.64 3.38; H9 -1.97 1.19 3.38; C10 0.27 1.19 3.38; H11 0.52 2.25 3.38; Ti(s) 0.00 0.00 -1.30; Ti(s) -2.14 1.84 -0.19; Ti(s) 2.67 0.93 -0.20; Ti(s) -0.52 -2.78 -0.20; Si(s) -2.13 -0.83 0.06; Si(s) 0.35 2.26 0.05; Si(s) 1.78 -1.44 0.06"}, "notes_on_the_results": {"doubts": ["It has no spin in r²SCAN+rVV10, which would make the slab a stronger magnet. Its energy includes rev-vdW-DF2's change with spin less the clean slab's, of -0.05 eV."]}, "run_times": ["a search for a fragment's poses with the learned potential PET-MAD (101 atoms): 1,547 s on 16 vCPUs (Intel Xeon).", "relaxations with a learned potential, and not DFT (101 atoms): 21 s on one shared H100.", "rev-vdW-DF2 relaxation of a slab, 6 runs (90 to 101 atoms): 360 to 2,158 s each on 16 vCPUs (AMD EPYC, Intel Xeon).", "rev-vdW-DF2 single point on a slab, with a search for lower electronic states, 4 runs (90 to 101 atoms): 38 to 9,352 s each on 16 vCPUs (AMD EPYC, Intel Xeon).", "r²SCAN+rVV10 single point on a slab, with a search for lower electronic states, 2 runs (90 to 101 atoms): 299 to 334 s each on 16 vCPUs (Intel Xeon).", "optB88-vdW single point on a slab, with a search for lower electronic states (90 atoms): 889 s on 16 vCPUs (AMD EPYC).", "RPBE single point on a slab, with a search for lower electronic states (90 atoms): 1,175 s on 16 vCPUs (AMD EPYC).", "rev-vdW-DF2 single point on a slab, with a search for lower electronic states (101 atoms): 2,383 s on 32 vCPUs (Intel Xeon).", "rev-vdW-DF2 force constants of an adsorbate by finite differences in the DFT code, 2 runs (101 atoms): 1,381 to 1,615 s each on 16 vCPUs (AMD EPYC, Intel Xeon).", "optB88-vdW single point on a slab, with a search for lower electronic states (101 atoms): 459 s on 32 vCPUs (Intel Xeon).", "RPBE single point on a slab, with a search for lower electronic states (101 atoms): 778 s on 32 vCPUs (Intel Xeon)."]}